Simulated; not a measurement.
{"formula": "Sr3In2Ge", "space_group": "Cmcm", "property": "relaxed structure and formation energy", "method": {"name": "r²SCAN", "program": "dft", "known_error": "On alloys and other crystals with few anions or none in our tests, it missed measured formation enthalpies by 0.05 eV per atom and volumes by 1.5% on average. Its competing phases and elements may have used any of our builds. Put on one zero, their energies agreed within 0.13 meV per atom in nine of ten, but about one magnetic run in fifty ended in another state."}, "notes": ["A learned potential took the relaxation's first steps, and DFT finished it. No distortion of lower symmetry was looked for, except any that an order of spins or orbitals brings, so the crystal may be unstable against one.", "The hull is built from a list of measured and predicted phases of these elements, in the same method. Most of those were relaxed by a learned potential and then loosely by DFT, which in a few left the potential's cell as it was.", "The states at the Fermi level are averaged over about 0.1 eV.", "A label such as Sr1 counts that element's sites, in the structure's order.", "The formation energy is relative to fcc Sr (ferromagnetic in r²SCAN, unlike the real metal; the moments lower that metal by about 8 meV per Sr atom), tetragonal In and diamond Ge.", "Our list of phases has no other structure of this formula, so none was compared."], "values": {"formation_energy_eV_per_atom": -0.618, "energy_above_hull_meV_per_atom": 18, "cohesive_energy_eV_per_atom": 2.96, "band_gap_eV": 0.0, "states_at_fermi_level_per_eV_per_atom": 0.41, "unenhanced_sommerfeld_coefficient_mJ_per_K2_per_mol_of_atoms": 0.96, "density_g_per_cm3": 4.64, "volume_Å3_per_atom": 33.69, "magnetic_order": "none", "dimensions_of_bonding": 3, "is_polar": false, "nearest_neighbours_Å": {"In–Ge": 2.84, "Sr–Ge": 3.32, "Sr–In": 3.4}, "neighbours": {"Sr1": "4 In at 3.40 Å, 3 Ge (2 at 3.51 and 1 at 3.57 Å) and 6 Sr (2 at 4.09 and 4 at 4.17 Å)", "Sr2": "2 Ge at 3.32 Å, 5 In (2 at 3.51, 2 at 3.54 and 1 at 3.56 Å) and 5 Sr at 4.09 to 4.30 Å", "In": "1 Ge at 2.84 Å, 1 In at 2.99 Å (Ge–In–In 106°) and 7 Sr at 3.40 to 3.56 Å", "Ge": "2 In at 2.84 Å (107° apart) and 7 Sr (4 at 3.32, 2 at 3.51 and 1 at 3.57 Å)"}, "lowest_mixture_of_other_formulas": [{"formula": "Sr2Ge", "space_group": "Pnma", "share_of_atoms": 0.5, "formation_energy_eV_per_atom": -0.649, "structure_is_from": "the Materials Project"}, {"formula": "SrIn2", "space_group": "P6_3/mmc", "share_of_atoms": 0.5, "formation_energy_eV_per_atom": -0.621, "structure_is_from": "the Materials Project"}], "energy_above_that_mixture_meV_per_atom": 18}, "structure": {"cell": {"a": 4.738, "b": 12.307, "c": 13.867}, "sites": [["Sr", "4c", 0, 0.1457, 0.25], ["Sr", "8f", 0, 0.137, 0.5949], ["In", "8f", 0, 0.4264, 0.586], ["Ge", "4c", 0, 0.4358, 0.25]], "relaxed_in": "r²SCAN", "before_relaxation": {"source": "a calculated one, made by putting other elements into a structure from the Materials Project or the Crystallography Open Database and relaxing it with the learned potential PET-OMat", "space_group": "Cmcm", "cell": {"a": 4.779, "b": 12.274, "c": 14.053}, "sites": [["Sr", "4c", 0, 0.1438, 0.25], ["Sr", "8f", 0, 0.1372, 0.595], ["In", "8f", 0, 0.4255, 0.5852], ["Ge", "4c", 0, 0.4341, 0.25]]}}, "notes_on_the_results": {"notes": ["No moments survive from a start with parallel spins. The first, coarse run had moments, which died in the relaxation."]}, "run_times": {"relaxation_and_ground_state": ["The learned potential PET-MAD, first guess at the structure, which DFT may not use (12 atoms): 13 s on 4 vCPUs (AMD EPYC).", "r²SCAN single point, 4 runs (12 atoms): from 7 s (80 k-points, light settings) to 19 s (288 k-points) on 4 vCPUs (AMD EPYC), summing to 57 s.", "r²SCAN relaxation (12 atoms, 96 k-points, spin-polarised, 5 steps): 28 s on 16 vCPUs (Intel Xeon).", "r²SCAN single point with band energies (12 atoms, 180 k-points, bands at 130 k-points): 26 s on 16 vCPUs (AMD EPYC).", "Together these used 19 vCPU-minutes."]}}